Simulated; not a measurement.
{"material": "Pb(111) on Al₂O₃(100) (β-gallia structure)", "family": "metal films on oxides and halides", "design": {"metal": "Pb(111)", "substrate": "theta-Al2O3(100)"}, "interface": "Pb(111) on Al₂O₃(100) (β-gallia structure)", "metal_structure": "fcc", "model": "A clean film on a clean face, at 0 K. It is strained to a common cell with at least six of its atoms to a layer, and never to a smaller one or a multiple of that, even where the two lattices match, so it usually meets the face at many different sites. The work of adhesion is the work to part them, or twice the metal's surface energy if that is less. The contact angle follows from it by the Young–Dupré equation.", "method": "r²SCAN+rVV10 with PAW, in the DFT code. The learned potential PET-MAD searched for the face's reconstruction and the film's placing, and DFT relaxed the lowest that it found, with the ceramic's lower half held and the film's outer layers rigid. There is no dipole correction. The metal's surface energy is for the film's own strain, by r²SCAN+rVV10, with its own PAW datasets and a smooth cutoff centred on 330 eV. The crystal was strained in the plane as the film is, and its planes' spacing was relaxed. A slab of eight such planes, with one cell in the plane and so no room to reconstruct, was relaxed along its normal, and counted from that crystal. Left free, its planes had moved sideways by under 0.5 Å. With no strain that method gives 0.45 J/m², against 0.47 at 450 eV in the DFT code. Each material's crystal and the ceramic's surface energy were calculated once beforehand, and aren't among this design's timed runs. The crystals are from the DFT code, and a surface energy whose method isn't given above is from the DFT code.", "check_against_measurements": {"summary": "The work of adhesion was compared with published wetting, mostly read at second hand (Harding 1970, Ogino 1973, Li 1992, Gladkikh 2015, and others). Nearly all is of liquid drops, whose works were divided by 0.78, the median ratio of the liquids' measured tensions to the calculated surface energies. On 46 pairs, changes were 0.73 J/m² off, against 0.84 for predicting none, but changes of substrate alone were no better than predicting none, and Fe, Co and Ni on silica came out about 1 J/m² too low. So the least change is supported only for a change of metal. A single contact angle, fitted to all pairs, does better, at 0.60. Pairs that reacted in the laboratory were left out, though some are allowed here, such as Ti on MgO. The angle was not scored, and the height and the barrier are unchecked. Three pairs that were found later, on Y₂O₃ and BaTiO₃, were missed by 0.4 to 0.6 J/m², and leave those figures nearly as they are. Only 16 of the listed crystals were compared, so the rest are unchecked, as are films of Sb, Bi and compounds.", "properties": {"work of adhesion": {"bar": "missed, with an error in a change of 0.73 J/m² where at most 0.45 was allowed, and 73% of signs right where 80% were needed", "least_change_taken_as_resolved": "0.8 J/m²"}}, "failed": {"a work of adhesion's change between two substrates": "an error in a change of 0.68 J/m², against a bar of 0.45 and 0.60 for predicting no change"}}, "caution": "Some of these results are doubtful; see the notes after them.", "work_of_adhesion_J_per_m2": 0.38, "work_to_part_J_per_m2": 0.38, "work_to_part_before_sides_relax_J_per_m2": 0.38, "work_to_part_by_PET_MAD_J_per_m2": 0.16, "given_back_as_sides_relax_J_per_m2": {"film": 0.0, "ceramic": 0.0}, "contact_angle_degrees": 98, "metal_surface_energy_J_per_m2": 0.44, "ceramic_surface_energy_mean_of_both_faces_J_per_m2": 1.01, "first_layer_above_highest_ceramic_atom_angstrom": 3.27, "first_layer_to_nearest_ceramic_atom": {"Pb–O": {"least_angstrom": 3.32, "mean_angstrom": 3.44, "film_atoms": 10, "film_atoms_near_the_least": 10, "near_means_within_angstrom": 0.35}, "Pb–Al": {"least_angstrom": 3.65, "mean_angstrom": 3.91, "film_atoms": 10, "film_atoms_near_the_least": 6, "near_means_within_angstrom": 0.35}}, "in_the_top_angstrom_of_a_cell_of_the_bare_face": "2 O and 2 Al", "area_angstrom2": 97.8, "film_principal_strains": [-0.0389, -0.0425], "angle_as_laid_between_film_shortest_in_plane_bond_and_face_shortest_repeat_degrees": 30.1, "k_mesh": [4, 2, 1], "electron_barrier_with_HSE06_edges_eV": 2.35, "ceramic_HSE06_gap_on_its_mesh_eV": 6.63, "barrier_range_over_the_middle_atoms_eV": 0.23, "barrier_definition": "The bulk's HSE06 conduction edge, lined up on the electrostatic potential at the slab's middle atoms, less the slab's r²SCAN+rVV10 Fermi level. The range is the span of those atoms' line-ups. That span is between single sites of a thin, relaxed slab, and isn't the mean's error. In 173 test designs the innermost atoms alone moved the mean by at most about 0.25 eV.", "crystals": ["Al₂O₃ is indexed in C2/m, with a = 11.780 Å, b = 2.905 Å, c = 5.611 Å, β = 104.1°, as DFT relaxed it. It started from the Crystallography Open Database's entry 1200005, which PET-MAD relaxed first."], "structure_relaxed_by_PET_MAD": {"cell_angstrom": [[5.81, 0.0, 0.0], [0.0, 16.834, 0.0], [0.0, 0.0, 33.023]], "elements": ["O", "O", "O", "O", "O", "O", "O", "O", "O", "O", "O", "O", "Al", "Al", "Al", "Al", "Al", "Al", "Al", "Al", "Al", "Al", "Al", "Al", "O", "O", "O", "O", "O", "O", "O", "O", "O", "O", "O", "O", "Al", "Al", "Al", "Al", "Al", "Al", "Al", "Al", "Al", "Al", "Al", "Al", "O", "O", "O", "O", "O", "O", "O", "O", "O", "O", "O", "O", "O", "O", "O", "O", "O", "O", "O", "O", "O", "O", "O", "O", "Al", "Al", "Al", "Al", "Al", "Al", "Al", "Al", "Al", "Al", "Al", "Al", "O", "O", "O", "O", "O", "O", "O", "O", "O", "O", "O", "O", "Al", "Al", "Al", "Al", "Al", "Al", "Al", "Al", "Al", "Al", "Al", "Al", "O", "O", "O", "O", "O", "O", "O", "O", "O", "O", "O", "O", "Pb", "Pb", "Pb", "Pb", "Pb", "Pb", "Pb", "Pb", "Pb", "Pb", "Pb", "Pb", "Pb", "Pb", "Pb", "Pb", "Pb", "Pb", "Pb", "Pb", "Pb", "Pb", "Pb", "Pb", "Pb", "Pb", "Pb", "Pb", "Pb", "Pb", "Pb", "Pb", "Pb", "Pb", "Pb", "Pb", "Pb", "Pb", "Pb", "Pb"], "positions_angstrom": [[0.0, 2.686, 5.5], [0.0, 8.298, 5.5], [0.0, 13.909, 5.5], [2.905, 2.686, 5.5], [2.905, 8.298, 5.5], [2.905, 13.909, 5.5], [0.0, 0.238, 5.529], [0.0, 5.85, 5.529], [0.0, 11.461, 5.529], [2.905, 0.238, 5.529], [2.905, 5.85, 5.529], [2.905, 11.461, 5.529], [1.452, 1.467, 5.748], [1.452, 7.078, 5.748], [1.452, 12.69, 5.748], [4.357, 1.467, 5.748], [4.357, 7.078, 5.748], [4.357, 12.69, 5.748], [5.809, 4.261, 6.349], [5.809, 9.872, 6.349], [5.809, 15.484, 6.349], [2.905, 4.261, 6.349], [2.905, 9.872, 6.349], [2.905, 15.484, 6.349], [1.452, 4.24, 7.364], [1.452, 9.852, 7.364], [1.452, 15.463, 7.364], [4.357, 4.24, 7.364], [4.357, 9.852, 7.364], [4.357, 15.463, 7.364], [1.452, 1.496, 7.562], [1.452, 7.108, 7.562], [1.452, 12.719, 7.562], [4.357, 1.496, 7.562], [4.357, 7.108, 7.562], [4.357, 12.719, 7.562], [5.809, 1.459, 8.522], [5.809, 7.07, 8.522], [5.809, 12.681, 8.522], [2.905, 1.459, 8.522], [2.905, 7.07, 8.522], [2.905, 12.681, 8.522], [1.452, 4.338, 9.262], [1.452, 9.95, 9.262], [1.452, 15.561, 9.262], [4.357, 4.338, 9.262], [4.357, 9.95, 9.262], [4.357, 15.561, 9.262], [0.0, 5.516, 9.298], [0.0, 11.127, 9.298], [0.0, 16.738, 9.298], [2.905, 5.516, 9.298], [2.905, 11.127, 9.298], [2.905, 16.738, 9.298], [0.0, 2.982, 9.436], [0.0, 8.594, 9.436], [0.0, 14.205, 9.436], [2.905, 2.982, 9.436], [2.905, 8.594, 9.436], [2.905, 14.205, 9.436], [1.454, 4.166, 11.204], [1.453, 9.777, 11.204], [1.454, 15.388, 11.204], [4.358, 4.165, 11.204], [4.358, 9.777, 11.204], [4.358, 15.388, 11.204], [1.454, 1.658, 11.325], [1.454, 7.27, 11.326], [1.454, 12.881, 11.326], [4.359, 1.659, 11.326], [4.359, 7.27, 11.325], [4.359, 12.88, 11.326], [0.002, 2.828, 11.369], [0.001, 8.439, 11.369], [0.002, 14.05, 11.369], [2.906, 2.828, 11.369], [2.907, 8.439, 11.369], [2.906, 14.05, 11.369], [1.457, 0.094, 12.084], [1.456, 5.706, 12.084], [1.456, 11.317, 12.084], [4.361, 0.094, 12.084], [4.361, 5.706, 12.084], [4.361, 11.317, 12.085], [5.813, 0.056, 13.067], [5.813, 5.669, 13.067], [5.814, 11.28, 13.069], [2.909, 0.057, 13.068], [2.909, 5.668, 13.068], [2.908, 11.28, 13.068], [5.812, 2.92, 13.286], [5.811, 8.532, 13.287], [5.811, 14.142, 13.286], [2.906, 2.92, 13.287], [2.907, 8.532, 13.287], [2.907, 14.143, 13.286], [1.454, 2.898, 14.284], [1.454, 8.509, 14.281], [1.454, 14.121, 14.281], [4.36, 2.898, 14.281], [4.359, 8.51, 14.283], [4.359, 14.121, 14.282], [0.007, 0.082, 14.876], [0.006, 5.696, 14.876], [0.002, 11.306, 14.878], [2.908, 0.084, 14.877], [2.909, 5.693, 14.877], [2.912, 11.306, 14.877], [1.454, 1.313, 15.124], [1.455, 6.924, 15.122], [1.456, 12.537, 15.128], [4.361, 1.312, 15.124], [4.36, 6.925, 15.127], [4.359, 12.536, 15.124], [1.456, 4.471, 15.152], [1.457, 10.083, 15.154], [1.456, 15.694, 15.149], [4.362, 4.472, 15.15], [4.36, 10.083, 15.15], [4.362, 15.693, 15.154], [10.514, 18.194, 18.551], [7.609, 16.507, 18.629], [10.509, 21.558, 18.571], [7.605, 19.88, 18.582], [10.51, 24.925, 18.568], [7.604, 23.248, 18.607], [10.513, 28.295, 18.64], [7.609, 26.614, 18.523], [10.518, 31.666, 18.53], [7.613, 29.974, 18.532], [6.717, 18.197, 21.478], [9.63, 16.511, 21.454], [6.719, 21.561, 21.473], [9.619, 19.876, 21.462], [6.715, 24.935, 21.464], [9.627, 23.245, 21.464], [6.728, 28.295, 21.45], [9.62, 26.607, 21.473], [6.712, 31.654, 21.463], [9.619, 29.986, 21.464], [8.756, 18.195, 24.663], [5.851, 16.511, 24.663], [8.756, 21.561, 24.663], [5.851, 19.878, 24.663], [8.756, 24.928, 24.663], [5.851, 23.245, 24.663], [8.756, 28.295, 24.663], [5.851, 26.612, 24.663], [8.756, 31.662, 24.663], [5.851, 29.978, 24.663], [10.692, 18.195, 27.523], [7.787, 16.511, 27.523], [10.692, 21.561, 27.523], [7.787, 19.878, 27.523], [10.692, 24.928, 27.523], [7.787, 23.245, 27.523], [10.692, 28.295, 27.523], [7.787, 26.612, 27.523], [10.692, 31.662, 27.523], [7.787, 29.978, 27.523]]}, "structure_relaxed_by_DFT": {"cell_angstrom": [[5.81, 0.0, 0.0], [0.0, 16.834, 0.0], [0.0, 0.0, 33.023]], "elements": ["O", "O", "O", "O", "O", "O", "O", "O", "O", "O", "O", "O", "Al", "Al", "Al", "Al", "Al", "Al", "Al", "Al", "Al", "Al", "Al", "Al", "O", "O", "O", "O", "O", "O", "O", "O", "O", "O", "O", "O", "Al", "Al", "Al", "Al", "Al", "Al", "Al", "Al", "Al", "Al", "Al", "Al", "O", "O", "O", "O", "O", "O", "O", "O", "O", "O", "O", "O", "O", "O", "O", "O", "O", "O", "O", "O", "O", "O", "O", "O", "Al", "Al", "Al", "Al", "Al", "Al", "Al", "Al", "Al", "Al", "Al", "Al", "O", "O", "O", "O", "O", "O", "O", "O", "O", "O", "O", "O", "Al", "Al", "Al", "Al", "Al", "Al", "Al", "Al", "Al", "Al", "Al", "Al", "O", "O", "O", "O", "O", "O", "O", "O", "O", "O", "O", "O", "Pb", "Pb", "Pb", "Pb", "Pb", "Pb", "Pb", "Pb", "Pb", "Pb", "Pb", "Pb", "Pb", "Pb", "Pb", "Pb", "Pb", "Pb", "Pb", "Pb", "Pb", "Pb", "Pb", "Pb", "Pb", "Pb", "Pb", "Pb", "Pb", "Pb", "Pb", "Pb", "Pb", "Pb", "Pb", "Pb", "Pb", "Pb", "Pb", "Pb"], "positions_angstrom": [[0.0, 2.686, 5.5], [0.0, 8.298, 5.5], [0.0, 13.909, 5.5], [2.905, 2.686, 5.5], [2.905, 8.298, 5.5], [2.905, 13.909, 5.5], [0.0, 0.238, 5.529], [0.0, 5.85, 5.529], [0.0, 11.461, 5.529], [2.905, 0.238, 5.529], [2.905, 5.85, 5.529], [2.905, 11.461, 5.529], [1.452, 1.467, 5.748], [1.452, 7.078, 5.748], [1.452, 12.69, 5.748], [4.357, 1.467, 5.748], [4.357, 7.078, 5.748], [4.357, 12.69, 5.748], [5.809, 4.261, 6.349], [5.809, 9.872, 6.349], [5.809, 15.484, 6.349], [2.905, 4.261, 6.349], [2.905, 9.872, 6.349], [2.905, 15.484, 6.349], [1.452, 4.24, 7.364], [1.452, 9.852, 7.364], [1.452, 15.463, 7.364], [4.357, 4.24, 7.364], [4.357, 9.852, 7.364], [4.357, 15.463, 7.364], [1.452, 1.496, 7.562], [1.452, 7.108, 7.562], [1.452, 12.719, 7.562], [4.357, 1.496, 7.562], [4.357, 7.108, 7.562], [4.357, 12.719, 7.562], [5.809, 1.459, 8.522], [5.809, 7.07, 8.522], [5.809, 12.681, 8.522], [2.905, 1.459, 8.522], [2.905, 7.07, 8.522], [2.905, 12.681, 8.522], [1.452, 4.338, 9.262], [1.452, 9.95, 9.262], [1.452, 15.561, 9.262], [4.357, 4.338, 9.262], [4.357, 9.95, 9.262], [4.357, 15.561, 9.262], [0.0, 5.516, 9.298], [0.0, 11.127, 9.298], [0.0, 16.738, 9.298], [2.905, 5.516, 9.298], [2.905, 11.127, 9.298], [2.905, 16.738, 9.298], [0.0, 2.982, 9.436], [0.0, 8.594, 9.436], [0.0, 14.205, 9.436], [2.905, 2.982, 9.436], [2.905, 8.594, 9.436], [2.905, 14.205, 9.436], [1.452, 4.165, 11.191], [1.451, 9.776, 11.191], [1.452, 15.388, 11.191], [4.356, 4.165, 11.191], [4.357, 9.777, 11.191], [4.356, 15.388, 11.191], [1.451, 1.652, 11.306], [1.451, 7.263, 11.306], [1.451, 12.875, 11.306], [4.356, 1.652, 11.306], [4.356, 7.264, 11.306], [4.356, 12.874, 11.306], [-0.001, 2.822, 11.381], [-0.001, 8.434, 11.381], [-0.001, 14.045, 11.38], [2.904, 2.823, 11.381], [2.904, 8.434, 11.38], [2.904, 14.045, 11.38], [1.451, 0.094, 12.088], [1.451, 5.705, 12.088], [1.45, 11.316, 12.087], [4.355, 0.094, 12.087], [4.355, 5.705, 12.087], [4.356, 11.316, 12.088], [5.807, 0.058, 13.055], [5.808, 5.669, 13.056], [5.809, 11.281, 13.058], [2.904, 0.058, 13.057], [2.903, 5.669, 13.056], [2.902, 11.28, 13.055], [5.807, 2.917, 13.262], [5.808, 8.528, 13.263], [5.808, 14.139, 13.262], [2.903, 2.916, 13.263], [2.902, 8.528, 13.262], [2.903, 14.14, 13.262], [1.45, 2.898, 14.27], [1.45, 8.509, 14.27], [1.45, 14.12, 14.27], [4.355, 2.898, 14.27], [4.355, 8.509, 14.27], [4.355, 14.121, 14.27], [-0.001, 0.082, 14.877], [-0.002, 5.695, 14.878], [-0.004, 11.305, 14.882], [2.902, 0.083, 14.881], [2.902, 5.693, 14.879], [2.905, 11.306, 14.877], [1.449, 1.312, 15.086], [1.449, 6.924, 15.085], [1.451, 12.535, 15.088], [4.355, 1.312, 15.088], [4.355, 6.923, 15.088], [4.353, 12.535, 15.085], [1.45, 4.472, 15.113], [1.451, 10.083, 15.115], [1.449, 15.694, 15.11], [4.355, 4.472, 15.112], [4.353, 10.083, 15.111], [4.356, 15.694, 15.114], [10.733, 18.204, 18.385], [7.825, 16.506, 18.419], [10.732, 21.554, 18.4], [7.829, 19.881, 18.376], [10.734, 24.928, 18.373], [7.827, 23.254, 18.41], [10.729, 28.299, 18.422], [7.828, 26.609, 18.374], [10.733, 31.668, 18.368], [7.828, 29.978, 18.369], [6.795, 18.196, 21.168], [9.707, 16.509, 21.166], [6.798, 21.558, 21.169], [9.694, 19.876, 21.188], [6.79, 24.929, 21.183], [9.704, 23.246, 21.166], [6.803, 28.295, 21.164], [9.699, 26.609, 21.171], [6.791, 31.658, 21.178], [9.697, 29.98, 21.171], [8.658, 18.195, 24.292], [5.754, 16.512, 24.292], [8.658, 21.562, 24.292], [5.754, 19.878, 24.292], [8.658, 24.929, 24.292], [5.754, 23.245, 24.292], [8.658, 28.296, 24.292], [5.754, 26.612, 24.292], [8.658, 31.662, 24.292], [5.754, 29.979, 24.292], [10.595, 18.195, 27.152], [7.69, 16.512, 27.152], [10.595, 21.562, 27.152], [7.69, 19.878, 27.152], [10.595, 24.929, 27.152], [7.69, 23.245, 27.152], [10.595, 28.296, 27.152], [7.69, 26.612, 27.152], [10.595, 31.662, 27.152], [7.69, 29.979, 27.152]]}, "notes_on_the_results": {"warnings": ["To fit the cell, the film's area is reduced by over 5%. The metal's surface energy is that strained film's. The comparison with measurements used unstrained ones, so it doesn't test this one.", "The work to part, the contact angle and any cap on the work of adhesion are the strained film's too. A thick film or a drop would shed the strain, and its values would need a less strained cell."]}, "run_times": ["search of a film's placings with PET-MAD (160 atoms): 78 s on 16 vCPUs (AMD EPYC).", "r²SCAN+rVV10 relaxation of a slab, 5 runs (40 to 160 atoms): 65 to 462 s each on 16 vCPUs (AMD EPYC, Intel Xeon).", "r²SCAN+rVV10 relaxation of a joined cell (160 atoms): 650 s on 16 vCPUs (Intel Xeon).", "r²SCAN+rVV10 relaxation of a bare slab, 2 runs (120 atoms): 108 to 133 s each on 16 vCPUs (Intel Xeon).", "r²SCAN+rVV10 relaxation of a bare film in the DFT code, 2 runs (40 atoms): 71 to 84 s each on 16 vCPUs (AMD EPYC, Intel Xeon).", "r²SCAN+rVV10 single point of a crystal (10 atoms): 7 s on 16 vCPUs (AMD EPYC).", "HSE06 single point of a crystal (10 atoms): 13 s on 16 vCPUs (AMD EPYC).", "r²SCAN+rVV10 single point of a joined cell (160 atoms): 78 s on 16 vCPUs (AMD EPYC).", "r²SCAN+rVV10 relaxation of a metal's crystal and slab, 4 runs (8 atoms): 11 to 67 s each on 16 vCPUs (AMD EPYC, Intel Xeon)."]}